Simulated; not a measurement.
{"formula": "RbPb", "space_group": "I4_1/acd", "property": "band gap", "method": {"name": "HSE06, without phonons or spin–orbit coupling, but for the values that name the coupling", "program": "dft", "known_error": "In our tests on 27 semiconductors to which it gave under 1 eV, HSE06 missed the measured gap by 0.2 eV on average."}, "notes": ["HSE06's band edges were sought on its k-mesh, at points where the ground state's bands lie at or near their edges, and where its own levels pointed to a narrower gap. So a place that symmetry doesn't fix is usually taken from those bands, and is only rough.", "The change that spin–orbit coupling makes to the gap is from HSE06 made self-consistent with it.", "Coordinates of k are in the reciprocal axes of the conventional cell."], "values": {"band_gap_eV": 0.82, "gap_type": "indirect", "valence_top_at": "Γ", "conduction_bottom_at": "near k = (0.47, 0.47, 0)", "least_direct_gap_eV": 1.02, "least_direct_gap_at": "Γ", "band_gap_with_spin_orbit_eV": 0.8, "least_direct_gap_with_spin_orbit_eV": 0.94}, "structure": {"origin_choice": 2, "cell": {"a": 12.009, "c": 19.638}, "sites": [["Rb", "16e", 0.1363, 0, 0.25], ["Rb", "16f", 0.1215, 0.3715, 0.125], ["Pb", "32g", 0.062, 0.1365, 0.4313]], "relaxed_in": "r²SCAN", "starting_structure": "a measured one from the Crystallography Open Database"}, "ground_state": {"method": "r²SCAN", "program": "dft", "energy_above_hull_meV_per_atom": 0, "band_gap_eV": 0.74, "band_gap_with_spin_orbit_eV": 0.71, "magnetic_order": "none"}, "run_times": {"this_property": ["HSE06 single point with band energies, 2 runs (32 atoms, 4 k-points): 26 s (bands at 1 k-point) and 44 s (bands at 5 k-points) on 32 vCPUs (AMD EPYC).", "HSE06+SOC single point with band energies (32 atoms, 4 k-points, bands at 1 k-point): 2.2 min on 32 vCPUs (AMD EPYC).", "Together these used 1.8 vCPU-hours."]}}